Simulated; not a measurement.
{"material": "amorphous In₈Se₅₆S₃₆", "family": "infrared chalcogenide glasses", "design": {"base": "Se", "second": "S", "second_percent": 36, "third": "In", "third_percent": 8, "fourth": null, "fourth_percent": 0}, "nominal_atomic_percent": {"In": 8.0, "S": 36.0, "Se": 56.0}, "method": "One cell of this glass, which learned potentials quenched from the melt and DFT then relaxed. One cell's values scatter about the glass's. The melts were cooled under a load, which was chosen to bring six trial glasses near their measured densities. So fast a quench leaves more disorder than a real glass has, and the composition may really crystallise or unmix. VASP then calculated the cells in r²SCAN+rVV10 at one k-point, without spin. A cell counts as relaxed if no force is over 0.15 eV/Å. A learned potential proposes how the ions follow a strain or a field, and directions in which it slides are pinned. That can leave one cell's modulus a fifth too high. The moduli are Voigt's averages, an upper bound. Neighbours are counted within 0.4 Å of the sum of their covalent radii but not across four-membered rings, and their means are over the atoms. The mean bond length averages each kind of bond's median. The formation energy is from the elements' crystals and molecules, whose runs had their own cutoff and k-meshes, with no correction. The electrons' responses are plain r²SCAN's. The spectrum is of independent electrons on a finer mesh, with the empty bands raised by HSE06's shift. Tauc's line is fitted where α is 100,000 to 400,000 per cm. The index is at 1550 nm, from that spectrum alone. The index leaves out the defects' absorption, below the Tauc gap or under 0.25 eV in r²SCAN. A nearly gapless cell's index can be a fifth from the others'.", "check_against_measurements": {"summary": "Against measurements on chalcogenide films and glasses, this method's mean error, and its root-mean-square error in a change, were: density 3% low and 4% (32 cases, and 1 with no value); Young's modulus 14% low and 20% (32 cases); index 7% high and 11% (18 cases); dielectric constant κ 4% high and 24% (8 cases, and 2 with no value); Tauc gap 22% low and 29% (27 cases). Over amorphous materials of all sorts, they were 1% high and 2% for 50 bond lengths, and 1% high and 13% for 53 coordination numbers. Between like materials the Tauc gap did no better than predicting no change. There were too few cases to judge dielectric constant κ. No formation energy or thermal conductivity was compared.", "properties": {"density": {"bar": "met", "least_change_taken_as_resolved": "10%"}, "Young's modulus": {"bar": "missed, with an error in a change of 20%, against a bar of 13% and 44% for predicting no change", "least_change_taken_as_resolved": "22%"}, "refractive index": {"bar": "missed, with an error in a change of 11%, against a bar of 3.5% and 22% for predicting no change", "least_change_taken_as_resolved": "13%"}, "mean bond length": {"bar": "missed, with an error in a change of 2.7% among films, against a bar of 2% and 22% for predicting no change", "least_change_taken_as_resolved": "4%"}, "mean coordination number": {"bar": "missed, with an error in a change of 13% (15% among films), against a bar of 10% and 69% for predicting no change", "least_change_taken_as_resolved": "17%"}}, "failed": {"Tauc gap, between like materials": "an error in a change of 29%, against a bar of 9% and 24% for predicting no change"}}, "atoms_in_the_cell": {"In": 8, "S": 36, "Se": 56}, "density_g_per_cm3": 3.638, "youngs_modulus_gpa": 12.921, "mean_coordination": 2.34, "mean_bond_length_angstrom": 2.37, "formation_energy_ev_per_atom": -0.015, "bulk_modulus_gpa": 11.892, "shear_modulus_gpa": 4.898, "failures": [], "structure_from_the_learned_potential": {"cubic_cell_side_angstrom": 14.257, "positions_angstrom": {"In": [[11.721, 7.681, 5.746], [8.011, 5.75, 7.802], [0.773, 8.275, 7.351], [1.501, 6.721, 3.999], [4.385, 5.671, 7.205], [4.044, 10.202, 6.868], [5.66, 7.031, 4.155], [6.808, 8.864, 8.602]], "S": [[8.563, 11.968, 3.706], [4.265, 13.243, 8.69], [13.787, 13.424, 6.58], [1.311, 7.854, 12.974], [7.025, 1.461, 13.08], [0.111, 4.774, 13.496], [0.424, 11.685, 10.514], [9.236, 13.493, 11.097], [13.97, 6.57, 5.748], [2.308, 13.634, 8.228], [9.589, 13.484, 6.763], [11.386, 7.536, 1.142], [6.687, 0.523, 2.897], [3.269, 1.493, 3.803], [11.54, 1.939, 6.876], [0.858, 6.471, 0.125], [4.249, 3.788, 11.436], [1.109, 8.684, 2.572], [13.405, 12.007, 0.868], [9.295, 3.81, 8.599], [3.802, 2.201, 7.019], [11.252, 3.305, 11.887], [10.037, 13.929, 12.848], [5.583, 3.639, 2.545], [9.873, 5.984, 5.77], [12.18, 9.015, 2.266], [13.834, 9.864, 10.912], [6.471, 7.712, 13.336], [2.931, 2.873, 5.279], [4.781, 11.95, 13.991], [1.48, 0.535, 3.414], [10.511, 10.308, 11.276], [3.412, 7.333, 5.47], [1.677, 12.9, 4.134], [12.873, 13.03, 2.519], [11.295, 1.879, 2.694]], "Se": [[8.268, 0.107, 14.253], [8.666, 11.636, 5.88], [8.406, 11.324, 11.238], [8.061, 0.318, 7.812], [6.198, 9.134, 0.791], [12.449, 3.247, 1.269], [5.839, 6.348, 9.258], [1.562, 10.513, 6.496], [8.209, 1.324, 4.237], [12.734, 3.741, 7.296], [11.595, 10.892, 7.847], [3.168, 8.773, 1.821], [4.677, 4.671, 13.365], [1.596, 3.116, 13.874], [7.32, 8.478, 2.691], [12.45, 8.694, 8.105], [6.525, 12.546, 3.219], [13.807, 9.302, 13.033], [5.272, 12.544, 6.865], [1.659, 6.807, 9.279], [5.751, 0.222, 11.775], [9.952, 4.344, 13.23], [9.204, 7.962, 8.428], [12.499, 11.725, 5.869], [3.052, 12.35, 2.392], [3.963, 11.321, 10.761], [4.453, 6.983, 12.852], [3.997, 13.89, 13.214], [13.222, 4.589, 2.991], [10.097, 4.369, 4.307], [4.246, 9.347, 9.544], [10.869, 9.402, 4.026], [13.09, 13.182, 10.624], [4.514, 5.525, 2.208], [9.641, 8.378, 0.007], [13.573, 3.552, 9.479], [7.39, 11.52, 9.14], [13.814, 0.28, 12.507], [1.357, 4.437, 2.82], [3.539, 10.419, 12.988], [4.102, 10.457, 3.193], [7.503, 3.763, 1.453], [8.051, 3.136, 10.264], [8.093, 4.904, 11.75], [10.018, 8.294, 11.911], [11.005, 14.182, 1.86], [6.444, 5.03, 5.71], [6.255, 9.14, 6.027], [12.919, 0.857, 5.5], [2.148, 4.838, 8.125], [7.205, 1.946, 6.212], [8.852, 5.336, 2.481], [12.248, 4.976, 10.726], [2.328, 2.514, 11.799], [2.229, 1.591, 8.459], [0.684, 13.123, 13.94]]}}, "structure_relaxed_by_dft": {"cubic_cell_side_angstrom": 14.366, "positions_angstrom": {"In": [[11.676, 7.853, 6.013], [8.324, 5.704, 7.626], [0.966, 8.454, 7.016], [1.435, 6.673, 3.954], [4.597, 6.002, 7.06], [4.089, 10.067, 6.408], [6.546, 7.112, 3.815], [7.339, 8.926, 7.901]], "S": [[8.89, 12.386, 3.692], [4.336, 13.126, 8.868], [13.948, 13.768, 6.352], [1.464, 7.948, 13.572], [6.84, 1.34, 13.277], [0.143, 4.899, 13.71], [13.976, 11.49, 10.951], [8.878, 12.815, 11.127], [14.012, 6.695, 5.8], [2.557, 13.782, 8.142], [9.796, 13.614, 6.898], [11.409, 7.298, 1.227], [6.523, 0.573, 3.116], [3.562, 2.014, 4.255], [11.654, 2.108, 6.846], [0.936, 6.435, 0.456], [4.68, 3.784, 12.203], [1.122, 8.852, 2.774], [14.156, 12.316, 1.238], [9.366, 3.858, 8.902], [3.937, 2.558, 7.451], [10.587, 2.516, 12.431], [9.501, 13.445, 12.944], [5.36, 4.089, 2.499], [10.297, 5.608, 5.825], [12.146, 8.868, 2.282], [13.434, 9.666, 11.639], [6.514, 8.268, 13.048], [2.948, 3.251, 5.773], [4.652, 11.951, 12.595], [1.903, 0.973, 3.569], [10.483, 9.98, 11.354], [3.2, 7.584, 5.681], [2.064, 13.41, 4.14], [13.192, 13.384, 2.662], [11.035, 1.762, 2.229]], "Se": [[7.704, 13.9, 14.174], [8.912, 11.864, 5.836], [8.305, 10.668, 11.333], [8.125, 0.218, 7.892], [6.288, 9.556, 0.5], [12.372, 3.298, 1.272], [6.192, 6.819, 9.041], [1.682, 10.881, 6.602], [8.121, 1.443, 4.274], [12.933, 3.566, 7.884], [11.924, 11.196, 7.864], [3.09, 9.151, 1.863], [4.459, 5.324, 13.714], [1.507, 3.144, 13.897], [7.769, 8.849, 2.16], [12.897, 9.056, 8.16], [6.79, 12.66, 3.21], [14.144, 9.418, 13.728], [5.52, 12.353, 7.106], [2.094, 7.379, 9.344], [5.744, 0.628, 11.471], [9.752, 4.176, 13.471], [9.704, 7.947, 8.084], [12.65, 12.014, 5.803], [3.512, 12.77, 2.494], [2.425, 10.607, 10.03], [4.52, 7.44, 12.656], [3.811, 14.069, 12.333], [13.166, 4.319, 3.257], [10.145, 4.25, 4.15], [3.994, 8.994, 9.333], [10.842, 9.348, 4.032], [12.685, 12.93, 12.139], [4.504, 6.158, 2.434], [9.723, 7.931, 14.235], [13.501, 2.498, 9.911], [6.944, 11.273, 8.971], [14.134, 0.219, 12.758], [1.188, 4.255, 3.071], [2.915, 10.7, 12.366], [4.245, 10.68, 3.249], [7.237, 4.175, 1.371], [7.83, 3.345, 10.379], [7.923, 4.995, 11.956], [10.35, 7.882, 11.929], [11.398, 14.136, 1.49], [6.575, 5.094, 5.637], [6.482, 9.31, 5.47], [12.993, 1.128, 5.386], [2.753, 5.2, 8.737], [7.53, 2.043, 6.441], [8.771, 5.516, 2.559], [12.398, 3.648, 11.581], [2.572, 2.977, 11.848], [2.472, 1.548, 8.74], [1.173, 13.588, 0.114]]}}, "run_times": ["melt and quench on a learned NEP in LAMMPS, and an anneal on PET-MAD-S 1.6, 6 runs (100 atoms): 1,178 to 1,317 s each on 4 vCPUs (AMD EPYC).", "r²SCAN+rVV10 relaxation in VASP, 6 runs (100 atoms): 886 to 3,330 s each on 16 vCPUs (AMD EPYC, Intel Xeon).", "a step, with no result, 4 runs: 82 to 222 s each on 16 vCPUs (AMD EPYC, Intel Xeon).", "r²SCAN+rVV10 elastic constants in VASP, with no result: 1,812 s on 16 vCPUs (AMD EPYC).", "HSE06 levels in VASP, 4 runs (100 atoms): 224 to 1,742 s each on 16 vCPUs (AMD EPYC, Intel Xeon).", "r²SCAN optical spectrum in VASP, 4 runs (100 atoms): 678 to 1,029 s each on 16 vCPUs (AMD EPYC, Intel Xeon).", "r²SCAN+rVV10 elastic constants in VASP, 5 runs (100 atoms): 951 to 2,266 s each on 16 vCPUs (AMD EPYC, Intel Xeon)."]}